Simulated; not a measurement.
{"formula": "Ba2LaTaO6", "space_group": "P2_1/c", "property": "point defect", "of": {"defect": "La on Ta's site"}, "method": {"name": "r²SCAN supercell at one k-point, searched from several starting structures in PBEsol, relaxed in VASP, given its energies by single points in our DFT code, corrected for its size, and set against HSE06's band edges", "program": "VASP 6.6.1 for the supercells' structures, with our DFT code for their energies, our DFT code for the band edges and the permittivity, and pydefect 0.10.1 for the correction", "known_error": "This sort of defect wasn't checked systematically, but donors' levels deeper than 0.1 eV were 0.4 eV from measured ones on average, and anion vacancies' 0.6 eV; formation energies were 0.5 eV off for Schottky and Frenkel pairs, nearly all in halides, and a like calculation of neutral oxygen vacancies was 0.8 eV off. All those tests but the oxygen vacancies' had VASP's energies for the supercells, and not our DFT code's. The cells weren't relaxed again in our DFT code, which would usually change the energies only slightly. A capture's relaxation and emission peak are more sensitive to that."}, "notes": ["Charges from +2 to −2 were calculated, in a supercell of 80 atoms whose images lie 12.2 Å apart. There, at one mean-value k-point, away from Γ, VASP relaxed 16 defect structures with PBEsol, and then, with r²SCAN, the best at each charge that the defect held. A relaxation stops, often at its first step in the second functional, once it is predicted to gain under 4 meV more in the first or 8 meV in the second, and that gain is counted. One that runs out of steps may have up to 50 meV left. The size correction (after Kumagai and Oba) uses a static permittivity of 31 to 47 by axis.", "The remaining notes are on the crystal's structure and ground state.", "In a wide-gap oxide of Ti, V, Nb, Ta, Mo or W, the gap in r²SCAN is typically 0 to 15% below the measured edge of absorption, by our tests."], "caution": "Some of these results are doubtful; see the notes after them.", "structure": {"cell": {"a": 6.165, "b": 6.097, "c": 10.537, "beta": 125.15}, "sites": [["Ba", "4e", 0.2585, 0.0067, 0.752], ["La", "2a", 0, 0, 0], ["Ta", "2d", 0.5, 0, 0.5], ["O", "4e", 0.2029, 0.0045, 0.2737], ["O", "4e", 0.3053, 0.7222, 0.0387], ["O", "4e", 0.3227, 0.2395, 0.5391]], "relaxed_in": "r²SCAN", "starting_structure": "a calculated one from the Materials Project"}, "values": {"host_band_gap_eV": 5.09, "stable_charges": [0, -2], "further_charges_may_be_stable": true, "transition_levels": [{"charges": "0/-2", "above_valence_band_eV": 1.35, "below_conduction_band_eV": 3.74}], "formation_energy_with_fermi_level_at_valence_band_top_eV": {"0": 2.96, "-1": 4.37, "-2": 5.66}, "formation_energy_with_fermi_level_in_mid_gap_eV": 0.57, "growth_for_these_energies": {"favours_the_defect": "most", "chemical_potentials_from_elements_at_0_K_eV": {"La": -7.6, "Ta": -10.72}, "in_equilibrium_with": ["O₂ gas at 1000 K and 1 bar", "solid BaO from the Materials Project", "solid BaLa₂O₄ from the Materials Project"]}, "opposite_growth": {"chemical_potentials_from_elements_at_0_K_eV": {"La": -1.94, "Ta": 0.0}, "in_equilibrium_with": ["elemental Ta", "solid Ba₅Ta₄O₁₅ from the Materials Project"], "adds_to_formation_energy_eV": 5.05}, "capture_of_a_carrier": {"charge_before": 0, "captures": "electron", "zero_phonon_line_eV": 3.68, "relaxation_energy_eV": null, "mean_phonon_energy_meV": null, "huang_rhys_factor": null, "classical_barrier_to_nonradiative_capture_eV": null, "emission_peak_if_radiative_eV": null, "emission_width_at_300_K_eV": null}}, "ground_state": {"method": "r²SCAN", "program": "our DFT code", "energy_above_hull_meV_per_atom": 0, "magnetic_order": "none"}, "notes_on_the_results": {"notes": ["Aligned by the mean electrostatic potential, HSE06's valence-band top lies 0.72 eV below r²SCAN's, and its conduction-band bottom 0.23 eV above r²SCAN's, whose gap is 4.15 eV with the supercell's settings. These values leave out spin–orbit coupling, which narrows the ground state's gap by 0.02 eV. Unless it is said below, a deep level stays put while those edges move, so its depth changes by that edge's shift.", "The formation energies and levels are from single points in our DFT code with r²SCAN, at the same k-point, on the structures that VASP relaxed: the perfect cell's and the defect's at charges of +2, +1, 0, −1 and −2, and also as the trapped hole distorts it. The elements' energies are our DFT code's too, as the chemical potentials are. The structures, the spins, the orbitals that decide which states count and the relaxation that follows a capture are VASP's. So are r²SCAN's own gap and band edges above.", "The level (0/−2) takes more than one electron at once, but there the charge −1 lies 0.06 eV higher, so near that a negative U isn't shown.", "At a charge of −2, it has 6 O at 2.33 to 2.36 Å, where Ta had 6 O at 2.00 Å. At a charge of 0, it has 6 O at 2.24 to 2.49 Å, where Ta had 6 O at 2.00 Å, and one O atom has moved 1.3 Å off its site, and two O have formed a bond of 1.48 Å. At a charge of +1, with one unpaired electron and 55% of the atoms' spin on two O, it has 6 O at 2.21 to 2.47 Å, where Ta had 6 O at 2.00 Å, and one O atom has moved 1.3 Å off its site, and two O have formed a bond of 1.48 Å.", "At a charge of 0 the defect can capture an electron from the conduction-band bottom, which frees 3.68 eV. The energy that the atoms then give to phonons is uncertain, since before they move the captured carrier may lie partly in a band, so it isn't given, and nor is what follows from it. Any error in HSE06's gap passes into these energies. This capture is at the level (0/−1), 1.41 eV above the valence-band top and 3.68 eV below the conduction-band bottom. That isn't among the levels above, since the state at a charge of −1 misses being stable by 0.06 eV where it comes nearest. In that state, with one unpaired electron and 63% of the atoms' spin on four O, it has 6 O at 2.31 Å, where Ta had 6 O at 2.00 Å.", "Where La has a partly filled d or f shell, its levels are less sure, since r²SCAN misplaces such a shell. The spin isn't settled, since with two unpaired electrons the charge of 0 lies only about 0.12 eV higher than with none.", "At a charge of +1, but for the move of the valence-band top to HSE06's, holes are bound hardly more deeply than in the perfect crystal, if at all, and may lie on the host. So that charge isn't counted. Whether a charge more positive than 0 is stable isn't known, since that turns on an energy that this method can't give.", "These numbers aren't settled, and are only for information. With the Fermi level at the valence-band top, the formation energy came out at 2.73 eV at a charge of +2 and 1.92 eV at +1. Counted from the valence-band top, the runs put the level (+1/0) at 1.04 eV.", "O₂ is taken as no richer than at 1000 K and 1 bar, and all else is at 0 K. With the Fermi level less than 2.26 eV below the conduction-band bottom its energy is below zero, so it would form until it had pushed the Fermi level back.", "Each charge's spin was chosen at a k-point that splits degenerate levels, and in PBEsol unless another came close there, so a higher one may be the true one. This La has no valence electron left to give once the defect's charge is −2, so at 0 the further holes are on the host's atoms. Only the nearest neighbours are listed, so longer bonds may be left out. In such a compound of Ta, HSE06's gap may be too wide as well as too narrow, and the levels' depths err with it. The edges' error also passes into the formation energies of charged states, and of those with a shallow or localised carrier."]}, "run_times": {"this_property": ["Our DFT code, r²SCAN single point (20 atoms, 36 k-points): 9 s on 4 vCPUs (AMD EPYC).", "Our DFT code, r²SCAN single point (20 atoms, 108 k-points): 12 s on 16 vCPUs (AMD EPYC).", "Our DFT code, HSE06 single point with band energies (20 atoms, 18 k-points, bands at 4 k-points): 1.7 min on 16 vCPUs (AMD EPYC).", "Our DFT code, r²SCAN single point with band energies (20 atoms, 75 k-points, bands at 4 k-points): 13 s on 4 vCPUs (AMD EPYC).", "Our DFT code, r²SCAN DFPT Γ-point phonons, permittivity and Born charges with their ground state (20 atoms, 36 k-points, further k-points of its own for the field's response): 80 s on 16 vCPUs (AMD EPYC).", "pydefect, finite-size charge corrections, 25 runs: 2 to 3 s each on 4 vCPUs, summing to 57 s.", "Our DFT code, r²SCAN single point, 7 runs (80 atoms, 1 k-point): from 20 s to 3.2 min (spin-polarised, charged cell) on 4 vCPUs (Intel Xeon), summing to 12 min.", "Our DFT code, r²SCAN single point with band energies (20 atoms, 75 k-points, bands at 14 k-points): 28 s on 4 vCPUs (Intel Xeon).", "Its runs, timed or not, include those on the perfect crystal, and any on an element, but not those behind its hull of competing phases."]}}